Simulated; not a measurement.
{"formula": "Mn3W(PO4)6", "space_group": "R3", "property": "refractive index and optical absorption", "method": {"name": "r²SCAN+U by independent particles, moved to HSE06's gap, without excitons, local fields, phonons or spin–orbit coupling", "program": "dft", "known_error": "We have no test on magnets, and in our tests on 54 other crystals with direct gaps over 1.2 eV, it missed the refractive index measured below the gap by 3% on average."}, "notes": ["In a magnet one shift for all transitions is crude, and those within an ion's own shell, which colour many such crystals, are missing. If p, d or f levels of W form a band edge, spin–orbit coupling mixes them, which can brighten a weak or forbidden transition, though not one that parity forbids.", "The onsets share the error of HSE06's gap. In our tests on 44 magnetic insulators of 3d metals, HSE06 missed the measured gap, mostly an edge of absorption, by 0.7 eV on average, and was usually too wide.", "Coordinates of k are in the reciprocal axes of the conventional cell.", "The remaining notes are on the crystal's structure and ground state.", "In our tests on oxides, the gap in r²SCAN with a U missed measured ones by 0.5 eV on average, and was about as often too wide as too narrow.", "r²SCAN+U can choose the wrong magnetic order, or give one to a crystal that really has none."], "caution": "The crystal's structure or ground state is in some doubt; see the notes after the results.", "values": {"refractive_index_at_long_wavelengths": 1.99, "electronic_permittivity": 3.96, "refractive_index_at_589_nm": 2.09, "refractive_index_at_589_nm_by_polarisation": {"across c": 2.1, "along c": 2.09}, "birefringence_at_long_wavelengths": 0.01, "birefringence_at_589_nm": 0.012, "abbe_number": 11, "onset_of_direct_absorption_at_1_per_μm_eV": 3.23, "onset_above_band_gap_eV": 0.02, "onset_of_direct_absorption_at_10_per_μm_eV": 3.32, "direct_absorption_at_589_nm_per_μm": 0, "efficiency_of_an_ideal_solar_cell_0.5_μm_thick_by_direct_absorption_percent": 2.6}, "structure": {"cell": {"a": 8.169, "c": 21.619}, "sites": [["Mn", "3a", 0, 0, 0], ["Mn", "3a", 0, 0, 0.2124], ["Mn", "3a", 0, 0, 0.5078], ["W", "3a", 0, 0, 0.7193], ["P", "9b", 0.0037, 0.291, 0.6057], ["P", "9b", 0.0099, 0.7302, 0.1107], ["O", "9b", -0.0149, 0.8045, 0.7693], ["O", "9b", 0.0845, 0.2202, 0.2617], ["O", "9b", 0.0854, 0.218, 0.556], ["O", "9b", 0.0125, 0.817, 0.0485], ["O", "9b", 0.1468, 0.4766, 0.3342], ["O", "9b", 0.1999, 0.7469, 0.8292], ["O", "9b", 0.1401, 0.5001, 0.6137], ["O", "9b", 0.2034, 0.7558, 0.1234]], "relaxed_in": "r²SCAN+U (U = 1.7 eV on Mn and 3 eV on W)", "starting_structure": "a calculated one from the Materials Project"}, "ground_state": {"method": "r²SCAN+U", "program": "dft", "energy_above_hull_meV_per_atom": 10, "magnetic_order": "ferrimagnetic"}, "notes_on_the_results": {"notes": ["Every transition is moved up by 1.17 eV, which makes the least direct gap 3.23 eV, as in HSE06. That is also its band gap, to within 0.02 eV.", "The transition across r²SCAN+U's least direct gap, at a point near k = (0.32, −0.28, 0.48), is weak: its Kane energy 2|p|²/m is 0.14 eV, as a mean over polarisations (0.09 across c and 0.23 along c). The first transition at that point whose mean Kane energy is 1 eV or more lies 1.44 eV higher. But absorption is strong just above that gap, so the transition across the least direct gap doesn't describe the edge.", "Up to 10 eV, the mean ε₂, smoothed by 0.1 eV, has peaks of 4.9 at 5.0 eV and 1.1 at 9.0 eV.", "The remaining notes are on the crystal's structure and ground state.", "The crystal's relaxation moved far from the starting structure."]}, "run_times": {"this_property": ["HSE06 single point with band energies (34 atoms, 16 k-points, bands at 4 k-points, spin-polarised): 78 s on 16 vCPUs (AMD EPYC).", "r²SCAN+U single point with independent-particle optics (34 atoms, 128 k-points, 232 bands, k·p interpolation between the k-points, spin-polarised): 2.2 min on 16 vCPUs (Intel Xeon).", "r²SCAN+U single point with independent-particle optics (34 atoms, 128 k-points, 1 k-point for the optics, 67 empty bands, spin-polarised): 96 s on 16 vCPUs (AMD EPYC).", "Together these used 82 vCPU-minutes."]}}